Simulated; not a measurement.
{"formula": "VP2O7", "space_group": "P2_1/c", "property": "band gap", "method": {"name": "HSE06, without phonons or spin–orbit coupling", "program": "dft", "known_error": "In our tests on seven magnetic oxides of Ti or V, HSE06's gap was 0.9 to 2.2 eV wider than the measured one."}, "notes": ["Whether the gap is direct is judged in the zone of the magnetic cell, which is twice as large as the crystal's primitive cell and folds its bands.", "Excitations within a partly filled d shell can absorb light far below this gap.", "The remaining notes are on the crystal's structure and ground state.", "r²SCAN+U can choose the wrong magnetic order, or give one to a crystal that really has none.", "A U can give moments to a compound with one d electron that really has none, as it does the metal SrVO₃, and VO₂, whose ions really pair."], "structure": {"cell": {"a": 8.463, "b": 5.136, "c": 13.257, "beta": 117.74}, "sites": [["V", "4e", 0.2303, 0.2423, 0.4663], ["P", "4e", 0.1977, 0.7326, 0.6151], ["P", "4e", 0.3293, 0.7427, 0.8619], ["O", "4e", 0.0145, 0.7113, 0.1083], ["O", "4e", 0.2123, 0.0471, 0.0857], ["O", "4e", 0.2178, 0.5452, 0.3752], ["O", "4e", 0.2476, 0.5751, 0.0498], ["O", "4e", 0.2553, 0.0298, 0.3544], ["O", "4e", 0.3376, 0.7171, 0.2452], ["O", "4e", 0.4765, 0.2306, 0.0474]], "relaxed_in": "r²SCAN+U (U = 1 eV on V)", "starting_structure": "a calculated one from the Alexandria database"}, "values": {"band_gap_eV": 2.97, "gap_type": "direct", "least_direct_gap_eV": 2.97, "sizes_of_the_largest_moments_within_atomic_spheres_μB": {"V": 0.79}}, "ground_state": {"method": "r²SCAN+U", "program": "dft", "energy_above_hull_meV_per_atom": 0, "band_gap_eV": 1.3, "magnetic_order": "antiferromagnetic"}, "run_times": {"this_property": ["HSE06 single point with band energies (80 atoms, 6 k-points, bands at 3 k-points, spin-polarised): 3.8 min on 32 vCPUs (Intel Xeon)."]}}